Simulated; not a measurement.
{"formula": "ZnCo2O4", "space_group": "Fd-3m", "property": "relaxed structure and ground state", "method": {"name": "PBE", "program": "VASP 6.6.1", "in_general": "The crystal is relaxed with density functional theory in VASP, a plane-wave PAW code, using PBE, a GGA functional, with spin. DFT starts from a learned potential's guess (PET-MAD or PET-OMat) where that lies near the starting structure, and from the starting structure too where the guess goes far. A few collinear magnetic orders are tried wherever a moment survives, and the relaxation keeps the starting symmetry unless such an order lowers it. All this is at 0 K, for perfectly ordered crystals, without zero-point energy, spin–orbit coupling, a Hubbard U or long-range dispersion forces. VASP gives the energies, forces and stresses, and our own optimiser moves the atoms and the cell, with the stress corrected for the finite cutoff."}, "values": {"volume_Å3_per_atom": 9.69, "density_g_per_cm3": 6.05, "formation_energy_eV_per_atom": -1.201, "band_gap_eV": 0.75, "least_direct_gap_eV": 0.75, "magnetic_order": "none"}, "structure": {"origin_choice": 2, "cell": {"a": 8.158}, "sites": [["Zn", "8a", 0.125, 0.125, 0.125], ["Co", "16d", 0.5, 0.5, 0.5], ["O", "32e", 0.2647, 0.2647, 0.2647]], "relaxed_in": "PBE", "starting_structure": "a calculated one from the Materials Project", "before_relaxation": {"space_group": "Fd-3m", "origin_choice": 2, "cell": {"a": 8.067}, "sites": [["Zn", "8a", 0.125, 0.125, 0.125], ["Co", "16d", 0.5, 0.5, 0.5], ["O", "32e", 0.2641, 0.2641, 0.2641]]}}, "notes_on_the_results": {"notes": ["Relaxed ZnCo₂O₄: space group Fd-3m, 14 atoms in the primitive cell, 9.69 Å³ per atom, 6.05 g/cm³", "Neighbours: Zn has 4 O at 1.97 Å [ZnO₄ tetrahedron]. Co has 6 O at 1.93 Å [CoO₆ octahedron, angles 83 to 97°]. O has 3 Co at 1.93 Å and 1 Zn at 1.97 Å. The shortest Co–Co distance is 2.88 Å, Zn–Co 3.38 Å and Zn–Zn 3.53 Å.", "Formation energy: −1.201 eV per atom, from hcp Zn (space group P6_3/mmc), ferromagnetic hcp Co (space group P6_3/mmc) and O₂ molecules.", "Magnetism: no moments. No lower state came from starting with parallel or opposed spins.", "Band gap (PBE): 0.75 eV, direct, at a point near k = (0.92, 0, 0). Here k is in the reciprocal axes of the conventional cell."]}, "run_times": {"this_calculation": ["VASP, PBE single point, 8 runs (14 atoms): from 19 s (4×4×4 k-mesh, light settings) to 22 min (108 k-points, spin-polarised, light settings) on 16 vCPUs, summing to 45 min.", "VASP, PBE single point, 2 runs (28 atoms, 54 k-points, spin-polarised, light settings): 53 to 85 min each on 32 vCPUs (AMD EPYC).", "The learned potential PET-OMat, finite-difference Hessian to precondition DFT's relaxation (14 atoms): 19 s on 4 vCPUs (AMD EPYC).", "VASP, PBE relaxation (14 atoms, 4×4×4 k-mesh, 2 steps): 43 s on 16 vCPUs (Intel Xeon).", "VASP, PBE single point with band energies (14 atoms, 5×5×5 k-mesh, bands at 86 k-points): 3.2 min on 16 vCPUs (AMD EPYC).", "Together these used 87 vCPU-hours."]}}